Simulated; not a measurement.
{"formula": "Pd2AuIn", "space_group": "Fm-3m", "property": "plasma frequency and Fermi velocity", "method": {"name": "r²SCAN", "program": "The DFT code and BoltzTraP2 26.3.1", "known_error": "In our tests on 28 metals, its plasma frequencies missed the measured ones by 13% in the median and were mostly too high, most of all in the magnets Fe and FeSn, at 1.7 and 2.6 times the measured."}, "notes": ["BoltzTraP2 interpolated the bands from 120 irreducible k-points. The sums over the Fermi surface are at 300 K, without spin–orbit coupling. The plasma frequency is Drude's, unscreened. All electrons are taken to have one mean free path λ, which isn't calculated. Correlations that make electrons heavier are left out."], "structure": {"cell": {"a": 6.44}, "sites": [["Pd", "8c", 0.25, 0.25, 0.25], ["Au", "4a", 0, 0, 0], ["In", "4b", 0.5, 0.5, 0.5]], "relaxed_in": "r²SCAN", "starting_structure": "a calculated one from the Materials Project"}, "values": {"plasma_frequency_eV": 7.43, "rms_fermi_velocity_1e5_m_per_s": 9.97, "resistivity_times_mean_free_path_1e-16_ohm_m2": 8.96}, "ground_state": {"method": "r²SCAN", "program": "dft", "energy_above_hull_meV_per_atom": 34, "magnetic_order": "none"}, "notes_on_the_results": {"notes": ["On their own k-mesh, these sums have 0.35 states per eV and atom at the Fermi level.", "The remaining notes are on the crystal's structure and ground state.", "The crystal lies 34 meV per atom above another structure of this formula, one from OQMD in space group P4/mmm."]}, "run_times": {"this_property": ["r²SCAN single point with band energies, 3 runs (4 atoms, 9×9×9 k-mesh): from 6 s (bands at 47 k-points) to 10 s (bands at 320 k-points) on 4 vCPUs (AMD EPYC), summing to 23 s.", "BoltzTraP2, band interpolation and Boltzmann transport, 2 runs (4 atoms, 3 bands): 8 s (120 irreducible k-points) and 15 s (47 irreducible k-points) on 4 vCPUs (Intel Xeon).", "Together these used 3.1 vCPU-minutes."]}}